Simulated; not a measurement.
{"formula": "Sc4CuC2Sb", "space_group": "P-6m2", "property": "relaxed structure and formation energy", "method": {"name": "r²SCAN", "program": "dft", "known_error": "On alloys and other crystals with few anions or none in our tests, it missed measured formation enthalpies by 0.05 eV per atom and volumes by 1.5% on average. Its competing phases and elements may have used any of our builds. Put on one zero, their energies agreed within 0.13 meV per atom in nine of ten, but about one magnetic run in fifty ended in another state."}, "notes": ["A learned potential took the relaxation's first steps, and DFT finished it. No distortion of lower symmetry was looked for, except any that an order of spins or orbitals brings, so the crystal may be unstable against one.", "The values with spin–orbit coupling rest on a further run, with no atom moved and the spins started along c. All the others leave it out.", "The hull is built from a list of measured and predicted phases of these elements, in the same method. Most of those were relaxed by a learned potential and then loosely by DFT, which in a few left the potential's cell as it was.", "In our tests the cohesive energies of 22 transition metals missed by 0.4 eV per atom on average, and a compound carries its elements' errors in proportion.", "The states at the Fermi level are averaged over about 0.1 eV.", "A label such as Sc1 counts that element's sites, in the structure's order.", "Our list of phases has no other structure of this formula, so none was compared."], "caution": "Some of these results are doubtful; see the notes after them.", "structure": {"cell": {"a": 3.389, "c": 13.632}, "sites": [["Sc", "2g", 0, 0, 0.3229], ["Sc", "2h", "1/3", "2/3", 0.1462], ["Cu", "1a", 0, 0, 0], ["C", "2i", "2/3", "1/3", 0.2382], ["Sb", "1d", "1/3", "2/3", 0.5]], "relaxed_in": "r²SCAN", "before_relaxation": {"source": "a calculated one from the Open Quantum Materials Database", "space_group": "P-6m2", "cell": {"a": 3.397, "c": 13.638}, "sites": [["Sc", "2g", 0, 0, 0.3245], ["Sc", "2h", "1/3", "2/3", 0.1481], ["Cu", "1a", 0, 0, 0], ["C", "2i", "2/3", "1/3", 0.2377], ["Sb", "1d", "1/3", "2/3", 0.5]]}}, "values": {"formation_energy_eV_per_atom": -0.604, "energy_above_hull_meV_per_atom": 114, "cohesive_energy_eV_per_atom": 5.33, "band_gap_eV": 0.0, "states_at_fermi_level_per_eV_per_atom": 0.35, "unenhanced_sommerfeld_coefficient_mJ_per_K2_per_mol_of_atoms": 0.82, "density_g_per_cm3": 4.76, "volume_Å3_per_atom": 16.95, "magnetic_order": "ferromagnetic", "kind_of_order_is_decided_in_this_method": false, "net_moment_μB_per_formula_unit": 0.81, "formation_energy_with_spin_orbit_eV_per_atom": -0.604, "band_gap_with_spin_orbit_eV": 0.0, "states_at_fermi_level_with_spin_orbit_per_eV_per_atom": 0.35, "dimensions_of_bonding": 3, "is_polar": false, "nearest_neighbours_Å": {"Sc–C": 2.27, "Sc–Cu": 2.79, "Sc–Sb": 3.11}, "neighbours": {"Sc1": "3 C at 2.27 Å, 9 Sc (3 at 3.10 and 6 at 3.39 Å) and 3 Sb at 3.11 Å", "Sc2": "3 C at 2.32 Å, 3 Cu at 2.79 Å and 9 Sc (3 at 3.10 and 6 at 3.39 Å)", "Cu": "6 Sc at 2.79 Å and 6 Cu at 3.39 Å", "C": "6 Sc (3 at 2.27 and 3 at 2.32 Å) [CSc₆ octahedron, angles 85 to 96°]", "Sb": "6 Sc at 3.11 Å and 6 Sb at 3.39 Å [anticuboctahedron]"}, "lowest_mixture_of_other_formulas": [{"formula": "Sc4CSb2", "space_group": "I4/mmm", "share_of_atoms": 0.438, "formation_energy_eV_per_atom": -0.993, "structure_is_from": "OQMD"}, {"formula": "Sc4C3", "space_group": "I-43d", "share_of_atoms": 0.284, "formation_energy_eV_per_atom": -0.641, "structure_is_from": "the Materials Project"}, {"formula": "Sc2Cu7", "space_group": "C2/m", "share_of_atoms": 0.161, "formation_energy_eV_per_atom": -0.219, "structure_is_from": "our own calculations"}, {"formula": "Sc15C19", "space_group": "P4/mnc", "share_of_atoms": 0.117, "formation_energy_eV_per_atom": -0.563, "structure_is_from": "the Materials Project"}], "energy_above_that_mixture_meV_per_atom": 114}, "notes_on_the_results": {"notes": ["Through its 3 C, each Sc shares edges with 3 Sc, and corners with 9 Sc (Sc–C–Sc 94 to 178°). That count leaves out Cu and Sb.", "The formation energy is relative to hcp Sc (ferromagnetic in r²SCAN, unlike the real metal; the moments lower that metal by about 40 meV per Sc atom), fcc Cu, graphite and rhombohedral Sb.", "The magnetic order is undecided, since a rougher run with opposed spins, which are slight within the atomic spheres, ended near or below parallel spins and wasn't followed up. DFT often gives a metal weak moments that the real one lacks, so this one's may not be real."]}, "run_times": {"relaxation_and_ground_state": ["The learned potential PET-MAD, first guess at the structure, which DFT may not use (8 atoms): 14 s on 4 vCPUs (AMD EPYC).", "r²SCAN single point, 10 runs (8 atoms): from 10 s (363 k-points, light settings) to 46 s (363 k-points, spin-polarised, light settings) on 4 vCPUs (Intel Xeon), summing to 4.0 min.", "r²SCAN single point, 3 runs (16 atoms, spin-polarised, light settings): from 8 s (242 k-points) to 78 s (288 k-points) on 16 vCPUs, summing to 2.2 min.", "r²SCAN relaxation, 2 runs (8 atoms, spin-polarised): 32 s (363 k-points, 6 steps) and 50 s (900 k-points, 5 steps) on 16 vCPUs (Intel Xeon).", "r²SCAN relaxation (8 atoms, 363 k-points, 6 steps): 24 s on 4 vCPUs (Intel Xeon).", "r²SCAN single point with band energies (8 atoms, 900 k-points, bands at 144 k-points, spin-polarised): 20 s on 16 vCPUs (Intel Xeon).", "r²SCAN single point with density of states (8 atoms, 243 k-points, 1,944-point k-mesh for the density of states, spin-polarised): 19 s on 16 vCPUs (Intel Xeon).", "r²SCAN+SOC single point with density of states (8 atoms, 243 k-points, 1,944-point k-mesh for the density of states): 20 s on 16 vCPUs (AMD EPYC).", "Together these used 92 vCPU-minutes."]}}